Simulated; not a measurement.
{"formula": "Mg2GaSbN4", "space_group": "Pmn2_1", "property": "surface energy and band edges", "of": {"face": "(1 0 0)", "terminations": ["GaSbN2, with Mg2N2 at 1.64 Å beneath it as cut", "Mg2N2, with GaSbN2 at 1.64 Å beneath it as cut"]}, "method": {"name": "r²SCAN on a slab", "program": "dft"}, "notes": ["The cut breaks 6.4 Mg–N (2.06 to 2.07 Å), 3.2 Ga–N (1.98 Å) and 3.2 Sb–N (2.01 Å) bonds per nm², for the two new faces together.", "The slab's two sides differ, so its energy and stress are their means, and any pair of numbers is in the order of the terminations.", "The slab is bare and stoichiometric. A learned potential (PET-OMat) chose its cut.", "The values leave out spin–orbit coupling.", "The remaining notes are on the crystal's structure and ground state.", "The gap in r²SCAN is typically 20 to 30% too narrow, by our tests."], "caution": "Some of these results are doubtful; see the notes after them.", "values": {"mean_surface_energy_J_per_m2": null, "ionisation_energy_eV": null, "electron_affinity_eV": null}, "structure": {"cell": {"a": 6.55, "b": 5.872, "c": 5.34}, "sites": [["Mg", "4b", 0.2497, 0.1658, 0], ["Ga", "2a", 0, 0.3377, 0.4949], ["Sb", "2a", 0, 0.6579, 0.9945], ["N", "2a", 0, 0.3436, 0.1298], ["N", "2a", 0, 0.6499, 0.6212], ["N", "4b", 0.2482, 0.1757, 0.6063]], "relaxed_in": "r²SCAN", "starting_structure": "a calculated one from the Alexandria database", "slab": {"atoms": 48, "thickness_A": 19.6, "surface_cell": {"a": 5.34, "b": 5.87, "gamma": 90.0}}}, "ground_state": {"method": "r²SCAN", "program": "dft", "energy_above_hull_meV_per_atom": 0, "magnetic_order": "none"}, "notes_on_the_results": {"notes": ["As cut, the slab has an electric field inside, from a polar cut or from charge that passes between its sides, and it wasn't relaxed. Another termination of this face needn't have one. Such a field tilts a slab's levels, and makes its energy depend on its thickness. So its figures are unreliable, and none is given as a value."], "on_the_method": {"known_error": "None applies, since it gives no value."}}, "run_times": {"this_property": ["The learned potential PET-OMat, first guess at the structure, which DFT may not use (16 atoms): 10 s on 4 vCPUs (Intel Xeon).", "The learned potential PET-OMat, screening and relaxations of candidate slabs, 4 runs (at most 128 atoms): from 71 s (1 face) to 8.5 min (13 faces) on 16 vCPUs (AMD EPYC), summing to 13 min.", "r²SCAN relaxation in a fixed cell (32 atoms, 9 k-points, cell with vacuum, 4 steps): 34 s on 4 vCPUs (Intel Xeon 6975P-C).", "r²SCAN single point, 5 runs: from 12 s (16 atoms, 80 k-points) to 2.3 min (16 atoms, 1,100 k-points) on 4 vCPUs, summing to 4.9 min.", "r²SCAN relaxation in a fixed cell, 6 runs (cell with vacuum): from 17 s (48 atoms, 9 k-points, 4 steps) to 2.1 min (48 atoms, 42 k-points, 8 steps) on 16 vCPUs, summing to 4.8 min.", "r²SCAN single point, 10 runs (cell with vacuum): from 18 s (32 atoms, 16 k-points) to 2.3 min (48 atoms, 90 k-points) on 16 vCPUs (AMD EPYC), summing to 9.9 min.", "r²SCAN single point, 4 runs: from 14 s (16 atoms, 80 k-points) to 30 s (48 atoms, 6 k-points, cell with vacuum) on 4 vCPUs (AMD EPYC), summing to 79 s.", "r²SCAN single point with band energies, 2 runs (bands at 22 k-points, cell with vacuum): 44 s (48 atoms, 16 k-points) and 88 s (80 atoms, 12 k-points) on 16 vCPUs (AMD EPYC).", "r²SCAN single point with band energies, 2 runs (16 atoms, bands at 1 k-point): 10 s (36 k-points) and 11 s (54 k-points) on 4 vCPUs (AMD EPYC).", "HSE06 single point with band energies (16 atoms, 54 k-points, bands at 2 k-points): 20 s on 16 vCPUs (AMD EPYC).", "HSE06 single point, 3 runs (cell with vacuum): from 44 s (32 atoms, 6 k-points) to 1.9 min (32 atoms, 16 k-points) on 16 vCPUs (AMD EPYC), summing to 3.8 min.", "Together these used 9.6 vCPU-hours.", "These runs were for 4 cuts of its faces together."]}}